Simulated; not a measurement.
{"formula": "La5In2Te2", "space_group": "Cmce", "property": "magnetic ground state among collinear orders", "method": {"name": "r²SCAN+rVV10", "program": "dft", "known_error": "On metals with no moment on V to Ni or in an f shell in our tests, it told rightly whether a magnet has a net moment or is an antiferromagnet in 4 of 7, gave moments to 7 of 18 that have no magnetic order, and made weak magnets' moments several times too large. Its competing phases and elements may have used any of our builds. Put on one zero, their energies agreed within 0.13 meV per atom in nine of ten, but about one magnetic run in fifty ended in another state."}, "notes": ["The moments are spins alone, and a site's is that within a sphere whose radius is about 0.4 of its atom's shortest bond.", "A label such as La1 counts that element's sites, in the structure's order.", "The values with spin–orbit coupling rest on a further run, with no atom moved and the spins started along c. All the others leave it out.", "The polarisation is averaged over about 0.1 eV."], "caution": "Some of these results are doubtful; see the notes after them.", "structure": {"cell": {"a": 16.303, "b": 8.58, "c": 8.542}, "sites": [["La", "4a", 0, 0, 0], ["La", "16g", 0.1358, 0.1727, 0.3313], ["In", "8f", 0, 0.1223, 0.6222], ["Te", "8d", 0.2024, 0, 0]], "relaxed_in": "r²SCAN+rVV10", "starting_structure": "a calculated one from the Alexandria database"}, "values": {"magnetic_order": "ferromagnetic", "kind_of_order_is_decided_in_this_method": false, "net_moment_μB_per_formula_unit": 2.8, "magnetisation_T": 0.11, "site_moments_μB": {"La1": 0.35, "La2": 0.23}, "spin_polarisation_at_fermi_level_percent": 36, "with_spin_orbit": {"sizes_of_spin_moments_μB": {"La": {"from": 0.23, "to": 0.34}}, "net_spin_moment_μB_per_formula_unit": 2.75}, "without_it_on_the_same_k_points": {"sizes_of_spin_moments_μB": {"La": {"from": 0.22, "to": 0.34}}, "net_spin_moment_μB_per_formula_unit": 2.73}, "list_of_orders": [{"order": "parallel spins", "energy_meV_per_magnetic_atom": 0}, {"order": "spins opposed in none of the La1–La2 pairs at 3.86 Å, all of the La2–La2 pairs at 3.97 Å, none of the La1–La1 pairs at 6.05 Å, all of the La1–La2 pairs at 6.29 Å and 2/3 of the La2–La2 pairs at 6.39 Å", "energy_meV_per_magnetic_atom": 2.0}, {"order": "spins opposed in none of the La1–La2 pairs at 3.86 Å, none of the La2–La2 pairs at 3.97 Å, half of the La1–La1 pairs at 6.05 Å and none of the La1–La2 pairs at 6.29 Å (0.2 μB on only 3/5 of the La)", "energy_meV_per_magnetic_atom": 10.1}]}, "ground_state": {"method": "r²SCAN+rVV10", "program": "dft", "energy_above_hull_meV_per_atom": 16}, "notes_on_the_results": {"notes": ["By their coarse meshes of k-points, the list's energies can be several meV off.", "The magnetic order is undecided, since the lowest states are too close to rank with confidence. One of them has opposed spins and no net moment, and the values are for another. The pairs that Te bridges at over 140° are La–Te–La at 6.29 to 6.39 Å (142 to 144°). DFT often gives a metal weak moments that the real one lacks, so this one's may not be real.", "This is the lowest state found from 13 collinear starts. The list's distances and energies, per La, are from rougher runs with fewer k-points, on the structure relaxed from parallel spins. With the two compared states relaxed and with the full k-points, the best other state lies 1.1 meV per La higher. The list leaves out further states, from +11.9 up."]}}